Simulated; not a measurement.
{"formula": "BaSr2F7", "space_group": "C2/m", "property": "Bader charges", "method": {"name": "r²SCAN, with Bader's analysis of the density", "program": "our DFT code", "known_error": "In our tests on over 100 crystals, our DFT code's and VASP's mean charges of an element differed by 0.01 e in the median, and by about 0.3 e at most, in perchlorates, where our DFT code's match a calculation with all the electrons."}, "notes": ["Sites are numbered by element in the order of the structure's list, and are given only where an element's atoms differ by 0.05 e or more.", "A Bader charge is not an oxidation state: in a salt it's usually smaller, and in an alloy it also counts how the atoms share the space.", "Our own script averages the atoms' charges, and gives any maximum of the density on a bond between two like atoms of a non-metal or metalloid to those atoms.", "The remaining notes are on the crystal's structure and ground state.", "Where the moments lie on non-metals, the gap in r²SCAN can be far narrower than a hybrid functional's.", "r²SCAN can choose the wrong magnetic order, or give one to a crystal that really has none."], "caution": "The crystal's structure or ground state is in some doubt; see the notes after the results.", "structure": {"cell": {"a": 7.273, "b": 4.216, "c": 11.528, "beta": 91.97}, "sites": [["Ba", "2a", 0, 0, 0], ["Sr", "4i", 0.3498, 0, 0.3026], ["F", "2d", 0, 0.5, 0.5], ["F", "4i", 0.0117, 0, 0.2333], ["F", "4i", 0.3075, 0, 0.6391], ["F", "4i", 0.3386, 0, 0.0863]], "relaxed_in": "r²SCAN", "starting_structure": "a calculated one from the Alexandria database"}, "values": {"mean_charges_e": {"Ba": 1.71, "Sr": 1.74, "F": -0.74}, "charges_of_unlike_sites_e": {"F1": -0.4, "F2": -0.86, "F3": -0.68, "F4": -0.85}, "mean_basin_volumes_Å3": {"Ba": 23.4, "Sr": 17.0, "F": 16.2}}, "ground_state": {"method": "r²SCAN", "program": "our DFT code", "energy_above_hull_meV_per_atom": 66, "magnetic_order": "ferromagnetic", "kind_of_order_is_decided_in_this_method": false}, "notes_on_the_results": {"notes": ["The basins leave out 3% of the cell, where the density is under 0.001 electrons per bohr³.", "The remaining notes are on the crystal's structure and ground state.", "The crystal's relaxation began in space group R-3m with 10 atoms in the primitive cell, and didn't keep that symmetry.", "The magnetic order is undecided, since the lowest states are too close to rank with confidence.", "The gap depends on the order: in r²SCAN and on the same k-points, another state, with opposed spins and no net moment, has a gap that is 0.09 eV wider."]}, "run_times": {"this_property": ["Our DFT code, r²SCAN single point with Bader charges (20 atoms, 392 k-points, spin-polarised): 82 s on 16 vCPUs (AMD EPYC)."]}}